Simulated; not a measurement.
{"material": "Cmc2₁ MoP₂(111) on P6₃/mmc Zn(0001)", "family": "joints between two conductors", "design": {"substrate": "Zn", "film": "MoP2", "fit": 1}, "method": "One abrupt interface between two stoichiometric slabs in vacuum, at 0 K, with the film strained to the substrate. Indices are on the axes of each space group's standard setting. Each crystal was relaxed beforehand in r²SCAN+rVV10 in VASP. The learned potential PET-MAD ranked its faces and endings, and with D3 chose the arrangement, and but for magnetic metals and some other magnets set the film's thinning and inner displacements and each slab's far face, which DFT holds as they are. r²SCAN+rVV10 in our DFT code (PAW, 480 eV, dipole correction) relaxed up to 6 Å on each side of the interface, and the same atoms of each slab alone, for up to three pairs of endings. The values are those of the pair with the highest work of separation less the cost of its two cuts, which is the potential's less what the bare slabs gain in DFT.", "check_against_measurements": {"summary": "The works were compared with published values for 30 pairs. The 6 pairs of solid elements, whose values rest on estimated surface energies, were 0.27 J/m² off (root mean square), but the 24 of a metal on a carbide, nitride or boride, mostly measured as liquid drops and then raised by 28% (the median by which the solid metals' calculated surface energies exceed their liquids' measured surface tensions), were 1.3 J/m² too high on average, and their differences hardly beat predicting none (1.15 against 1.26 J/m²). The work functions of 41 faces, nearly all of elements, were 0.31 eV off, and 0.11 eV too low on average. Works between other compounds, and the distance, are unchecked. About a fifth of the library was added after this comparison: most of its magnets, ordered alloys and semimetals, every crystal of over 24 atoms, and those with Pr, Nd or a noble gas.", "properties": {"work of separation": {"bar": "missed, with an error in a change of 1.18 J/m², against a bar of 0.45 and 1.44 for predicting no change", "least_change_taken_as_resolved": "1.45 J/m²"}, "contact potential": {"bar": "missed, with an error in a change of 0.41 eV, against a bar of 0.30 and 0.82 for predicting no change", "least_change_taken_as_resolved": "0.45 eV"}}}, "warnings": ["Nothing tests how far the two crystals would react in time, or whether this interface could be grown. Other faces, endings or oxygen contents can give very different values."], "substrate": {"formula": "Zn", "space_group": "P6_3/mmc", "lattice_lengths_A": [2.628, 2.628, 4.727], "face": "(0001)", "cells_in_the_ending": 1, "outer_planes_before_relaxing": "Zn, Zn at 2.4 Å", "bare_work_function_eV": 4.29}, "film": {"formula": "MoP2", "space_group": "Cmc2_1", "lattice_lengths_A": [3.156, 11.183, 4.99], "face": "(111)", "cells_in_the_ending": 1, "outer_planes_before_relaxing": "MoP₂, P at 0.5 Å, Mo at 1.0 Å, P at 1.4 Å", "on_the_relaxed_bare_face": "each element's outermost atom lies at a depth of 0.0 Å for P and 0.3 Å for Mo", "note": "The lattice lengths are the unstrained crystal's, and the bare levels the strained film's.", "bare_work_function_eV": 4.87}, "fit": "2 cells of MoP₂(111) on 12 of Zn(0001), with [11-2] along [1-210], in 71.8 Å² and 120 atoms; the film is strained by +3.7% and +2.0% in the plane and −1.1% along its normal", "values": {"work_of_separation_J_per_m2": 1.55, "shortest_distance_across_A": 2.39, "contact_potential_eV": 0.58}, "standard_errors": {}, "definitions": {"work_of_separation_J_per_m2": "The energy to part the interface into two relaxed slabs, with the film still strained.", "shortest_distance_across_A": "The shortest distance between an atom of the substrate and one of the film.", "contact_potential_eV": "The film's work function less the substrate's, on the bare faces that join."}, "search": ["the learned potential PET-MAD, with D3's dispersion, relaxed 32 placings, and has a work of separation of 1.80 J/m² for this one", "Zn ends, before relaxing and in one cell of its face, in Zn, Zn at 2.4 Å", "MoP₂ ends, before relaxing and in one cell of its face, in MoP₂, P at 0.5 Å, Mo at 1.0 Å, P at 1.4 Å"], "other_endings": [], "bonding": "shortest distance across 2.39 Å (P–Zn, the film's atom first); contacts within 1.17 times their covalent radii and 0.7 Å of both atoms' shortest: P–Zn 9.8 per nm² at 2.39–2.64 Å, Mo–Zn 15.3 per nm² at 2.70–3.11 Å", "structure": {"cell_A": [[-3.942, -6.827, 0.0], [7.883, -4.551, 0.0], [0.0, 0.0, 35.84]], "symbols": "Zn Zn Zn Zn Zn Zn Zn Zn Zn Zn Zn Zn Zn Zn Zn Zn Zn Zn Zn Zn Zn Zn Zn Zn Zn Zn Zn Zn Zn Zn Zn Zn Zn Zn Zn Zn Zn Zn Zn Zn Zn Zn Zn Zn Zn Zn Zn Zn Zn Zn Zn Zn Zn Zn Zn Zn Zn Zn Zn Zn P Mo P P Mo P P Mo P P Mo P P Mo P P Mo P P Mo P P Mo P P Mo P P Mo P P Mo P P Mo P P Mo P P Mo P P Mo P P Mo P P Mo P P Mo P P Mo P P Mo P", "substrate_atoms": 60, "positions_from_the_learned_potential_A": [[-0.01, -6.07, 6.58], [-1.32, -5.31, 8.96], [-0.0, -6.07, 11.26], [-1.34, -5.32, 13.5], [0.14, -5.86, 15.6], [-1.32, -3.79, 6.58], [5.25, -7.59, 8.96], [-1.31, -3.79, 11.26], [5.23, -7.58, 13.42], [-1.35, -3.81, 15.63], [3.93, -8.34, 6.58], [2.62, -7.59, 8.96], [3.94, -8.34, 11.26], [2.62, -7.56, 13.5], [3.82, -8.35, 15.74], [2.62, -6.07, 6.58], [1.31, -5.31, 8.96], [2.63, -6.07, 11.26], [1.38, -5.28, 13.46], [2.62, -6.05, 16.25], [1.31, -3.79, 6.58], [-0.0, -3.04, 8.96], [1.31, -3.79, 11.26], [0.08, -3.07, 13.64], [1.51, -3.61, 16.57], [-0.01, -1.52, 6.58], [6.56, -5.31, 8.96], [-0.0, -1.52, 11.26], [6.56, -5.36, 13.64], [0.06, -1.54, 15.83], [5.25, -6.07, 6.58], [3.94, -5.31, 8.96], [5.26, -6.07, 11.26], [3.92, -5.35, 13.87], [5.24, -6.17, 15.96], [3.93, -3.79, 6.58], [2.62, -3.04, 8.96], [3.94, -3.79, 11.26], [2.65, -3.05, 13.46], [3.93, -3.67, 15.77], [2.62, -1.52, 6.58], [1.31, -0.76, 8.96], [-1.31, -8.34, 11.26], [-2.63, -7.58, 13.6], [-1.35, -8.12, 15.77], [-2.64, -6.07, 6.58], [3.94, -9.86, 8.96], [-2.63, -6.07, 11.26], [3.95, -9.89, 13.56], [-2.83, -5.87, 16.35], [6.56, -3.79, 6.58], [5.25, -3.04, 8.96], [2.63, -10.62, 11.26], [1.33, -9.86, 13.57], [6.57, -3.88, 15.83], [1.31, -8.34, 6.58], [-0.0, -7.59, 8.96], [1.31, -8.34, 11.26], [0.01, -7.57, 13.56], [1.25, -8.26, 15.86], [0.55, -8.74, 29.26], [5.01, -4.13, 28.8], [7.37, -4.91, 28.55], [4.68, -6.57, 28.48], [2.65, -8.18, 28.16], [2.6, -4.16, 28.14], [5.56, -3.22, 26.77], [6.17, -5.66, 26.46], [2.67, -7.38, 25.94], [3.89, -2.32, 25.69], [3.84, -9.64, 25.68], [3.8, -5.55, 25.49], [6.74, -4.62, 24.28], [1.44, -8.18, 23.92], [1.89, -3.1, 23.36], [5.09, -3.72, 23.17], [3.04, -5.34, 23.13], [-0.95, -8.09, 22.92], [0.04, -1.46, 21.73], [2.61, -9.57, 21.36], [3.04, -4.49, 20.82], [6.28, -5.12, 20.6], [4.21, -6.73, 20.58], [4.17, -2.65, 20.4], [3.22, -8.57, 19.1], [3.72, -10.99, 18.82], [4.18, -5.87, 18.29], [1.43, -7.65, 18.18], [3.49, -2.33, 18.14], [5.3, -4.01, 17.92], [-1.42, -3.05, 29.26], [-0.9, -5.26, 28.8], [1.46, -6.05, 28.55], [-1.23, -7.7, 28.48], [0.68, -2.49, 28.16], [4.57, -9.85, 28.14], [-0.35, -4.35, 26.77], [0.25, -6.8, 26.46], [0.7, -1.69, 25.94], [5.86, -8.01, 25.69], [1.87, -3.95, 25.68], [-2.11, -6.68, 25.49], [0.83, -5.76, 24.28], [-0.53, -2.49, 23.92], [3.86, -8.79, 23.36], [-0.82, -4.86, 23.17], [-2.87, -6.48, 23.13], [4.97, -6.95, 22.92], [2.01, -7.15, 21.73], [0.63, -3.88, 21.36], [-2.87, -5.63, 20.8], [0.36, -6.25, 20.6], [-1.7, -7.85, 20.57], [-1.75, -3.8, 20.36], [1.24, -2.85, 19.14], [1.77, -5.28, 18.83], [-1.71, -7.03, 18.23], [-0.53, -1.98, 18.12], [5.41, -8.03, 18.09], [-0.58, -5.15, 17.83]], "relaxed_positions_A": [[-0.01, -6.07, 6.58], [-1.32, -5.31, 8.96], [0.0, -6.07, 11.26], [-1.36, -5.3, 13.48], [0.02, -5.95, 15.59], [-1.32, -3.79, 6.58], [5.25, -7.59, 8.96], [-1.31, -3.79, 11.26], [5.21, -7.58, 13.45], [-1.34, -3.79, 15.62], [3.93, -8.34, 6.58], [2.62, -7.59, 8.96], [3.94, -8.34, 11.26], [2.6, -7.57, 13.57], [3.82, -8.38, 15.85], [2.62, -6.07, 6.58], [1.31, -5.31, 8.96], [2.63, -6.07, 11.26], [1.34, -5.27, 13.52], [2.58, -6.05, 16.11], [1.31, -3.79, 6.58], [-0.0, -3.04, 8.96], [1.31, -3.79, 11.26], [0.04, -3.05, 13.56], [1.49, -3.62, 16.55], [-0.01, -1.52, 6.58], [6.56, -5.31, 8.96], [0.0, -1.52, 11.26], [6.55, -5.34, 13.62], [0.04, -1.53, 15.84], [5.25, -6.07, 6.58], [3.94, -5.31, 8.96], [5.26, -6.07, 11.26], [3.9, -5.32, 13.68], [5.2, -6.17, 15.85], [3.93, -3.79, 6.58], [2.62, -3.04, 8.96], [3.94, -3.79, 11.26], [2.61, -3.02, 13.46], [3.9, -3.78, 15.76], [2.62, -1.52, 6.58], [1.31, -0.76, 8.96], [-1.31, -8.34, 11.26], [-2.63, -7.56, 13.59], [-1.35, -8.21, 15.75], [-2.64, -6.07, 6.58], [3.94, -9.86, 8.96], [-2.63, -6.07, 11.26], [3.93, -9.87, 13.56], [-2.77, -5.96, 16.21], [6.56, -3.79, 6.58], [5.25, -3.04, 8.96], [2.63, -10.62, 11.26], [1.3, -9.85, 13.55], [6.56, -3.86, 15.86], [1.31, -8.34, 6.58], [-0.0, -7.59, 8.96], [1.31, -8.34, 11.26], [0.0, -7.57, 13.51], [1.24, -8.29, 15.84], [0.6, -8.74, 29.25], [5.07, -4.12, 28.79], [7.42, -4.91, 28.54], [4.73, -6.56, 28.48], [2.7, -8.17, 28.16], [2.65, -4.16, 28.13], [5.61, -3.21, 26.76], [6.22, -5.66, 26.46], [2.73, -7.37, 25.94], [3.94, -2.32, 25.68], [3.9, -9.64, 25.67], [3.85, -5.54, 25.49], [6.8, -4.61, 24.28], [1.5, -8.18, 23.92], [1.94, -3.1, 23.35], [5.15, -3.72, 23.16], [3.09, -5.34, 23.12], [-0.89, -8.08, 22.92], [0.08, -1.46, 21.73], [2.67, -9.57, 21.35], [3.07, -4.49, 20.8], [6.32, -5.12, 20.6], [4.24, -6.73, 20.56], [4.22, -2.65, 20.41], [3.3, -8.58, 19.06], [3.79, -11.0, 18.79], [4.25, -5.9, 18.27], [1.48, -7.67, 18.19], [3.52, -2.36, 18.12], [5.37, -4.04, 17.95], [-1.37, -3.05, 29.25], [-0.85, -5.26, 28.79], [1.51, -6.04, 28.54], [-1.18, -7.7, 28.48], [0.73, -2.48, 28.16], [4.62, -9.84, 28.13], [-0.3, -4.35, 26.76], [0.31, -6.8, 26.46], [0.76, -1.68, 25.94], [5.91, -8.0, 25.68], [1.92, -3.95, 25.67], [-2.06, -6.68, 25.49], [0.88, -5.75, 24.28], [-0.47, -2.49, 23.92], [3.91, -8.79, 23.35], [-0.77, -4.86, 23.16], [-2.82, -6.48, 23.12], [5.02, -6.94, 22.92], [2.06, -7.15, 21.73], [0.69, -3.87, 21.34], [-2.85, -5.64, 20.79], [0.4, -6.26, 20.6], [-1.67, -7.86, 20.56], [-1.71, -3.81, 20.36], [1.3, -2.86, 19.12], [1.83, -5.29, 18.81], [-1.63, -7.05, 18.24], [-0.47, -1.98, 18.13], [5.45, -8.04, 18.07], [-0.5, -5.19, 17.84]], "largest_force_eV_per_A": 0.053}, "run_times": ["structure search with the learned potential PET-MAD and D3 (120 atoms): 192 s on 16 vCPUs (AMD EPYC).", "r²SCAN+rVV10 relaxation of a slab in our DFT code, 3 runs (60 to 120 atoms): 18 to 202 s each on 16 vCPUs (AMD EPYC, Intel Xeon).", "r²SCAN+rVV10 single point of a slab in our DFT code, 3 runs (60 to 120 atoms): 38 to 316 s each on 16 vCPUs (Intel Xeon)."]}